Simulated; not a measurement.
{"formula": "TaV2Mo8", "space_group": "C2/m", "property": "optical response and colour of a metal", "method": {"name": "r²SCAN", "program": "dft", "known_error": "In our tests on 21 metals, its reflectance near 633 nm missed the measured one by 4 percentage points in the median, but by 19 to 28 in copper, TiN and AuAl₂, and in an earlier test by 38 in VN."}, "notes": ["The spectrum is that of independent particles, without local fields or spin–orbit coupling. The free electrons' damping isn't calculated, but taken as 0.1 eV. The transitions between bands are smeared by 0.1 eV, and their lifetimes, which would smooth peaks and dips, are left out.", "A reflectance is a flat surface's at normal incidence, and the colour is that of its mirror reflection in daylight. They and ε are means over polarisations. The film is free-standing and has that mean ε, and the sunlight is AM1.5G. The sphere is far smaller than the wavelength, and a value for a range is a mean over photon energy.", "The lowest plasmon is taken as the first energy at which ε₁ rises through zero with an ε₂ under 2, or under 5 if that zero is sharp. The strongest peak of energy loss can lie far higher. Over 8 eV ε₁ often grazes zero, so the plasmon can be many eV wide, and another zero could have counted. Its energy hasn't been tested against measurement."], "structure": {"cell": {"a": 12.93, "b": 4.421, "c": 6.838, "beta": 120.09}, "sites": [["Ta", "2a", 0, 0, 0], ["V", "4i", 0.091, 0, 0.4586], ["Mo", "4i", 0.1812, 0, 0.904], ["Mo", "4i", 0.2725, 0, 0.3644], ["Mo", "4i", 0.3608, 0, 0.8123], ["Mo", "4i", 0.4559, 0, 0.2771]], "relaxed_in": "r²SCAN", "starting_structure": "a calculated one from the Alexandria database"}, "values": {"unscreened_plasma_energy_of_free_electrons_eV": 6.57, "least_unscreened_plasma_energy_over_polarisations_eV": 6.16, "polarisation_of_plasmon_and_onset": "none, as they are those of the mean ε", "lowest_plasmon_eV": 11.1, "interband_onset_eV": null, "reflectance_percent": {"450 nm": 58, "550 nm": 58, "633 nm": 60, "650 nm": 61}, "permittivity_at_633_nm": {"ε1": -1.7, "ε2": 28}, "interband_ε2": {"0.5 eV": 59, "0.75 eV": 43, "1 eV": 43, "1.25 eV": 41, "1.5 eV": 34, "2 eV": 27, "3 eV": 23, "5 eV": 18}, "plasmonic_quality_−ε1/ε2_at_633_nm": 0.06, "colour_CIELAB": {"L*": 81, "a*": 0, "b*": 1, "C*": 1}, "sunlight_absorbed_by_an_opaque_piece_percent": 34, "daylight_through_a_10_nm_film_percent": 15, "width_of_hyperbolic_range_eV": 0.0, "absorption_of_a_small_sphere_in_water_um2_per_um3": {"400 to 700 nm": 9.9, "700 to 1350 nm": 3.7}, "mean_interband_ε2_from_800_to_2500_nm": 42}, "ground_state": {"method": "r²SCAN", "program": "dft", "energy_above_hull_meV_per_atom": 27, "magnetic_order": "none"}, "notes_on_the_results": {"notes": ["The free electrons' plasma energy is 6.57 eV (6.8 along c, 6.7 along b and 6.2 perpendicular to the bc plane). The mean ε₁ first rises through zero at 2.09 eV, but with an ε₂ of 27 that is too damped to count as a plasmon. The lowest zero that is sharp, or has little loss, is the plasmon at 11.10 eV.", "The mean ε₂ of the transitions between bands is already over 1 at 0.3 eV, the lowest energy that is looked at, so no onset is given. A clear window, in which it stays under 1 just above the plasmon, is looked for only where the plasmon lies under 5 eV.", "The absorption of a small sphere of it in water has no strong, clear peak between 0.5 and 5 eV, but rises to 25 μm² per μm³ by 5 eV. The sphere's plasmon needs ε₁ near −3.5 and a small ε₂.", "From 2.79 eV to 3.09 eV, ε₁ is negative for one polarisation and positive for another, and that is the widest of several such stretches. But to count as hyperbolic it has to be larger in size than ε₂ in both, and no such range is 0.05 eV wide. Within that stretch it comes nearest at 2.93 eV, where ε is −0.55 + 23i at 4° from a and 0.57 + 24i nearly perpendicular to the ab plane."]}, "run_times": {"this_property": ["r²SCAN single point with independent-particle optics (11 atoms, 384 k-points, 184 bands, k·p interpolation between the k-points): 96 s on 16 vCPUs (AMD EPYC)."]}}